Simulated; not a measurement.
{"formula": "Pd7As", "space_group": "Fm-3m", "property": "optical response and colour of a metal", "method": {"name": "r²SCAN", "program": "dft", "known_error": "In our tests on 21 metals, its reflectance near 633 nm missed the measured one by 4 percentage points in the median, but by 19 to 28 in copper, TiN and AuAl₂, and in an earlier test by 38 in VN."}, "notes": ["The spectrum is that of independent particles, without local fields or spin–orbit coupling. The free electrons' damping isn't calculated, but taken as 0.1 eV. The transitions between bands are smeared by 0.1 eV, and their lifetimes, which would smooth peaks and dips, are left out.", "A reflectance is a flat surface's at normal incidence, and the colour is that of its mirror reflection in daylight. They and ε are means over polarisations. The film is free-standing and has that mean ε, and the sunlight is AM1.5G. The sphere is far smaller than the wavelength, and a value for a range is a mean over photon energy.", "These are the figures of the magnetic order that is given, and can change much with that order. The plasma energy and colour can be far off if the moments are false.", "The lowest plasmon is taken as the first energy at which ε₁ rises through zero with an ε₂ under 2, or under 5 if that zero is sharp. The strongest peak of energy loss can lie far higher. Over 8 eV ε₁ often grazes zero, so the plasmon can be many eV wide, and another zero could have counted. Its energy hasn't been tested against measurement."], "caution": "The crystal's structure or ground state is in some doubt; see the notes after the results.", "structure": {"cell": {"a": 7.824}, "sites": [["Pd", "4a", 0, 0, 0], ["Pd", "24d", 0, 0.25, 0.25], ["As", "4b", 0.5, 0.5, 0.5]], "relaxed_in": "r²SCAN", "starting_structure": "a calculated one from the Alexandria database"}, "values": {"unscreened_plasma_energy_of_free_electrons_eV": 3.38, "lowest_plasmon_eV": 22.06, "interband_onset_eV": null, "reflectance_percent": {"450 nm": 63, "550 nm": 67, "633 nm": 67, "650 nm": 68}, "permittivity_at_633_nm": {"ε1": -12, "ε2": 28}, "interband_ε2": {"0.5 eV": 109, "0.75 eV": 70, "1 eV": 55, "1.25 eV": 54, "1.5 eV": 40, "2 eV": 27, "3 eV": 12, "5 eV": 5.2}, "plasmonic_quality_−ε1/ε2_at_633_nm": 0.42, "colour_CIELAB": {"L*": 85, "a*": -2, "b*": 3, "C*": 4}, "sunlight_absorbed_by_an_opaque_piece_percent": 32, "daylight_through_a_10_nm_film_percent": 16, "absorption_of_a_small_sphere_in_water_um2_per_um3": {"400 to 700 nm": 14, "700 to 1350 nm": 3.2}, "mean_interband_ε2_from_800_to_2500_nm": 63}, "ground_state": {"method": "r²SCAN", "program": "dft", "energy_above_hull_meV_per_atom": 90, "magnetic_order": "ferromagnetic", "kind_of_order_is_decided_in_this_method": false}, "notes_on_the_results": {"notes": ["The mean ε₁ first rises through zero at 7.97 eV, but with an ε₂ of 2.6 that is too damped to count as a plasmon. With such a loss a zero counts only if its width is under a fifth of its energy, and this one's width is more than that energy. The lowest zero that is sharp, or has little loss, is the plasmon at 22.06 eV.", "The mean ε₂ of the transitions between bands is already over 1 at 0.3 eV, the lowest energy that is looked at, so no onset is given. A clear window, in which it stays under 1 just above the plasmon, is looked for only where the plasmon lies under 5 eV.", "The absorption of a small sphere of it in water has no strong, clear peak between 0.5 and 5 eV, but rises to 103 μm² per μm³ by 5 eV. The sphere's plasmon needs ε₁ near −3.5 and a small ε₂.", "The remaining notes are on the crystal's structure and ground state.", "The magnetic order is undecided, since the lowest states are too close to rank with confidence. DFT often gives a metal weak moments that the real one lacks, so this one's may not be real."]}, "run_times": {"this_property": ["r²SCAN single point with independent-particle optics (8 atoms, 9×9×9 k-mesh, 144 bands, k·p interpolation between the k-points, spin-polarised): 71 s on 4 vCPUs (AMD EPYC)."]}}